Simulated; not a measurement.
{"formula": "C12H28O4P2PtS4", "space_group": "P-1", "property": "orbital make-up of the electronic states", "method": {"name": "r²SCAN+rVV10, with Löwdin's projections of the states", "program": "our DFT code", "known_error": "In our tests on 61 crystals, our DFT code and VASP agreed within 0.05 eV on a centre and 1 point on a share nine times in ten, but another choice of orbitals often changes a share by 10 to 60% of itself, and typically moves a centre by 0.1 eV, or by 0.3 for an early metal's d and 0.7 for a metal's p."}, "notes": ["Our DFT code projects the states on free atoms' orbitals, made orthogonal by Löwdin's method, and our own script averages over energy, so counts and shares are approximate.", "A shell's centre is the mean energy of the middle 80% of its filled states, over all its element's atoms, and its marks are the means around their 10% and 90% points. Its count includes its share of the bonds, so a formally empty shell has one too.", "Energies are from the valence-band top, and states are counted down to −12 eV. A shell may have gaps between its marks, so its centre is a mean and needn't be a level. Weight in a distant band can pull a mark far out, and the centre too.", "The shares of the highest filled and the lowest empty state are means over any states that are degenerate with them. Those within 0.3 eV can differ, since a flatter band nearby can outweigh that state.", "The rest of the states lies in shells that aren't named, such as most elements' outer s, or in no orbital, as between the atoms. Most metals' empty p shells aren't projected on, so their neighbours' counts and shares take in part of that weight.", "These states are calculated without spin–orbit coupling, which would split Pt 5d.", "The remaining notes are on the crystal's structure and ground state.", "In a crystal of molecules, the gap in r²SCAN+rVV10 was typically 35 to 45% narrower than by G₀W₀ in our tests."], "caution": "Some of these results are doubtful; see the notes after them.", "structure": {"cell": {"a": 6.161, "b": 8.22, "c": 10.717, "alpha": 101.08, "beta": 95.54, "gamma": 96.51}, "sites": [["Pt", "1a", 0, 0, 0], ["H", "2i", 0.0104, 0.4235, 0.3135], ["H", "2i", 0.0234, 0.1691, 0.4894], ["H", "2i", 0.0528, 0.5941, 0.0862], ["H", "2i", 0.1102, 0.666, 0.8454], ["H", "2i", 0.1935, 0.4794, 0.7618], ["H", "2i", 0.1928, 0.3646, 0.5216], ["H", "2i", 0.221, 0.2043, 0.3026], ["H", "2i", 0.2794, 0.1979, 0.5883], ["H", "2i", 0.2732, 0.3521, 0.0708], ["H", "2i", 0.3636, 0.7907, 0.5152], ["H", "2i", 0.3994, 0.4366, 0.2289], ["H", "2i", 0.3761, 0.7994, 0.6831], ["H", "2i", 0.4419, 0.5499, 0.1062], ["H", "2i", 0.4351, 0.6182, 0.5794], ["C", "2i", 0.0538, 0.5481, 0.7774], ["C", "2i", 0.1229, 0.5536, 0.1711], ["C", "2i", 0.1937, 0.2294, 0.5038], ["C", "2i", 0.3085, 0.1748, 0.3876], ["C", "2i", 0.3218, 0.4681, 0.1423], ["C", "2i", 0.4511, 0.7548, 0.5969], ["P", "2i", 0.1812, 0.8815, 0.2344], ["O", "2i", 0.1998, 0.706, 0.2702], ["O", "2i", 0.2947, 0.9912, 0.3666], ["S", "2i", 0.1284, 0.0768, 0.8174], ["S", "2i", 0.3289, 0.92, 0.0809]], "relaxed_in": "r²SCAN+rVV10", "starting_structure": "a measured one from the Crystallography Open Database"}, "values": {"filled_shells": {"Pt 5d": {"electrons_per_atom": 8.7, "centre_eV": -1.97, "lower_mark_eV": -4.9, "upper_mark_eV": -0.2}, "H 1s": {"electrons_per_atom": 0.7, "centre_eV": -5.43, "lower_mark_eV": -9.7, "upper_mark_eV": -3.5}, "C 2p": {"electrons_per_atom": 3.0, "centre_eV": -5.45, "lower_mark_eV": -8.6, "upper_mark_eV": -3.4}, "P 3p": {"electrons_per_atom": 1.4, "centre_eV": -6.41, "lower_mark_eV": -9.9, "upper_mark_eV": -2.8}, "O 2p": {"electrons_per_atom": 4.6, "centre_eV": -5.57, "lower_mark_eV": -10.2, "upper_mark_eV": -2.8}, "S 3p": {"electrons_per_atom": 4.5, "centre_eV": -2.93, "lower_mark_eV": -6.2, "upper_mark_eV": -0.7}}, "shares_within_0.3_eV_of_the_valence_band_top_percent": {"Pt 5d": 49, "S 3p": 44, "O 2p": 2, "P 3p": 2, "the rest": 2}, "shares_within_0.3_eV_of_the_conduction_band_bottom_percent": {"S 3p": 47, "Pt 5d": 35, "P 3p": 2, "O 2p": 1, "C 2p": 1, "H 1s": 1, "the rest": 13}, "shares_of_the_highest_filled_state_percent": {"S 3p": 53, "Pt 5d": 43, "O 2p": 2, "the rest": 2}, "shares_of_the_lowest_empty_state_percent": {"S 3p": 44, "Pt 5d": 36, "P 3p": 3, "O 2p": 2, "C 2p": 1, "H 1s": 1, "the rest": 13}}, "ground_state": {"method": "r²SCAN+rVV10", "program": "our DFT code", "energy_above_hull_meV_per_atom": 72, "magnetic_order": "none"}, "notes_on_the_results": {"notes": ["What a shell has below the lowest energy that is counted, as in the 2s bands of N, O and F, is left out, so its count can be short. That limit may run through a band here, so the marks and centres of O 2p may depend on it.", "The remaining notes are on the crystal's structure and ground state.", "Its volume ends 6% smaller than in the measured structure from which it began. The calculation leaves out thermal and zero-point expansion."]}, "run_times": {"this_property": ["Our DFT code, r²SCAN+rVV10 single point with density of states (51 atoms, 48 k-points, 378-point k-mesh for the density of states): 1.9 min on 16 vCPUs (AMD EPYC)."]}}